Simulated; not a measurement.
{"formula": "Sc12HfIn3", "space_group": "P4/mmm", "property": "a calculation that gave no result", "of": {"calculation": "magnetocrystalline anisotropy", "settings": {"functional": "r2SCAN", "self-consistent": false}}, "method": {"name": "magnetocrystalline anisotropy, for the crystal as relaxed in r²SCAN", "program": "dft"}, "notes": ["The remaining notes are on the crystal's structure and ground state.", "r²SCAN can give a metal moments that are too large, or that the real one lacks, and can choose the wrong order."], "caution": "The crystal's structure or ground state is in some doubt; see the notes after the results.", "structure": {"cell": {"a": 4.538, "c": 18.189}, "sites": [["Sc", "1a", 0, 0, 0], ["Sc", "1b", 0, 0, 0.5], ["Sc", "2g", 0, 0, 0.2544], ["Sc", "4i", 0, 0.5, 0.1253], ["Sc", "4i", 0, 0.5, 0.3757], ["Hf", "1c", 0.5, 0.5, 0], ["In", "1d", 0.5, 0.5, 0.5], ["In", "2h", 0.5, 0.5, 0.2518]], "relaxed_in": "r²SCAN", "starting_structure": "a calculated one from the Alexandria database"}, "ground_state": {"method": "r²SCAN", "program": "dft", "energy_above_hull_meV_per_atom": 44, "magnetic_order": "ferromagnetic", "kind_of_order_is_decided_in_this_method": false}, "notes_on_the_results": {"notes": ["The anisotropy is not settled, since the spins' response to spin–orbit coupling could not be solved.", "The remaining notes are on the crystal's structure and ground state.", "The magnetic order is undecided, since the lowest states are too close to rank with confidence."]}, "run_times": {"this_calculation": ["r²SCAN single point with force-theorem magnetic anisotropy, stopped by an error (16 atoms, 98 k-points, spin-polarised): 54 s on 16 vCPUs (AMD EPYC)."]}}